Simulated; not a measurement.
{"formula": "Ca3LaRh8", "space_group": "R3m", "property": "orbital make-up of the electronic states", "method": {"name": "r²SCAN, with Löwdin's projections of the states", "program": "our DFT code", "known_error": "In our tests on 61 crystals, our DFT code and VASP agreed within 0.05 eV on a centre and 1 point on a share nine times in ten, but another choice of orbitals often changes a share by 10 to 60% of itself, and typically moves a centre by 0.1 eV, or by 0.3 for an early metal's d and 0.7 for a metal's p."}, "notes": ["Our DFT code projects the states on free atoms' orbitals, made orthogonal by Löwdin's method, and our own script averages over energy, so counts and shares are approximate.", "A shell's centre is the mean energy of the middle 80% of its filled states, over all its element's atoms, and its marks are the means around their 10% and 90% points. Its count includes its share of the bonds, so a formally empty shell has one too.", "Energies are from the Fermi level, and states are counted down to −12 eV, or −17 for La 5d. A shell may have gaps between its marks, so its centre is a mean and needn't be a level. Weight in a distant band can pull a mark far out, and the centre too.", "Densities of states are of both spins, and are converged to about 5%, except beside narrow peaks and in dips. Those at the Fermi level are averaged over about 0.1 eV, so beside a steep edge they take in its tail.", "The rest of the states lies in shells that aren't named, such as most elements' outer s, or in no orbital, as between the atoms. Most metals' empty p shells aren't projected on, so their neighbours' counts and shares take in part of that weight.", "The empty d shell of Ca is projected on for the shares, and not for the counts.", "The d shells of Ca and La are wide enough to take in part of the neighbours' states, so their weight in the filled states and at the Fermi level can be too high.", "The f shell of La is empty in the free atom, so its count is mixed in from other states, and its weight in the filled states and at the Fermi level depends much on the projection."], "structure": {"cell": {"a": 5.342, "c": 26.12}, "sites": [["Ca", "3a", 0, 0, 0], ["Ca", "3a", 0, 0, 0.1231], ["Ca", "3a", 0, 0, 0.4955], ["La", "3a", 0, 0, 0.6224], ["Rh", "3a", 0, 0, 0.3105], ["Rh", "3a", 0, 0, 0.8101], ["Rh", "9b", 0.1664, 0.8336, 0.394], ["Rh", "9b", 0.1667, 0.8333, 0.893]], "relaxed_in": "r²SCAN", "starting_structure": "a calculated one from the Alexandria database"}, "values": {"filled_shells": {"La 5d": {"electrons_per_atom": 2.3, "centre_eV": -2.37, "lower_mark_eV": -4.0, "upper_mark_eV": -0.8}, "La 4f": {"electrons_per_atom": 0.2, "centre_eV": -1.61, "lower_mark_eV": -3.4, "upper_mark_eV": -0.4}, "Rh 4d": {"electrons_per_atom": 8.4, "centre_eV": -2.16, "lower_mark_eV": -3.9, "upper_mark_eV": -0.5}}, "states_at_the_fermi_level_per_eV_per_atom": 0.91, "mean_states_per_eV_per_atom_in_ranges_from_the_fermi_level": {"−1.5 to 0 eV": 1.49, "−0.3 to 0 eV": 1.15, "0 to 0.3 eV": 0.59, "0 to 1.5 eV": 0.55}, "shares_at_the_fermi_level_percent": {"Rh 4d": 88, "Ca 3d": 3, "La 5d": 2, "the rest": 6}, "states_at_the_fermi_level_per_eV_per_atom_of_its_element": {"Ca 3d": 0.12, "La 5d": 0.2, "La 4f": 0.044, "Rh 4d": 1.21}}, "ground_state": {"method": "r²SCAN", "program": "our DFT code", "energy_above_hull_meV_per_atom": 4, "magnetic_order": "none"}, "notes_on_the_results": {"notes": ["Within 1.5 eV of the Fermi level the density of states, per eV and atom and averaged over about 0.1 eV, is highest (2.60) at −0.60 eV. It stays above half of that from −1.33 to −0.43 eV. Within 1.5 eV of the Fermi level it is lowest (0.41) at +0.65 eV."]}, "run_times": {"this_property": ["Our DFT code, r²SCAN single point with density of states, 2 runs (12 atoms, 8×8×8 k-mesh, 15×15×15 k-mesh for the density of states): 89 to 94 s each on 16 vCPUs (AMD EPYC).", "Of these, the runs added for the analysis of the shells (methods run: r²SCAN) used 25 vCPU-minutes.", "Of these, the runs added for the analysis of the Fermi level (methods run: r²SCAN) used 24 vCPU-minutes.", "A calculation may also rest on runs that weren't added for it."]}}